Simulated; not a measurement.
{"formula": "Rb2CuFe(CN)6", "space_group": "I4/mmm", "property": "refractive index and optical absorption", "method": {"name": "r²SCAN by independent particles, moved to HSE06's gap, without excitons, local fields, phonons or spin–orbit coupling", "program": "dft"}, "notes": ["The onsets share the error of HSE06's gap. In our tests on 44 magnetic insulators of 3d metals, HSE06 missed the measured gap, mostly an edge of absorption, by 0.7 eV on average, and was usually too wide.", "Coordinates of k are in the reciprocal axes of the conventional cell.", "The remaining notes are on the crystal's structure and ground state.", "r²SCAN can choose the wrong magnetic order, or give one to a crystal that really has none."], "caution": "Some of these results are doubtful; see the notes after them.", "structure": {"cell": {"a": 7.061, "c": 10.985}, "sites": [["Rb", "4d", 0, 0.5, 0.25], ["Cu", "2a", 0, 0, 0], ["Fe", "2b", 0, 0, 0.5], ["C", "4e", 0, 0, 0.3286], ["C", "8h", 0.3128, 0.3128, 0], ["N", "4e", 0, 0, 0.2221], ["N", "8h", 0.1961, 0.1961, 0]], "relaxed_in": "r²SCAN", "starting_structure": "a calculated one from the Materials Project"}, "values": {"refractive_index_at_long_wavelengths": 1.69, "electronic_permittivity": 2.84, "refractive_index_at_589_nm": 1.71, "refractive_index_at_589_nm_by_polarisation": {"across c": 1.72, "along c": 1.68}, "birefringence_at_long_wavelengths": 0.036, "birefringence_at_589_nm": 0.039, "abbe_number": 45, "onset_of_direct_absorption_at_1_per_μm_eV": 5.88, "onset_above_band_gap_eV": 2.23, "onset_of_direct_absorption_at_10_per_μm_eV": 5.97, "direct_absorption_at_589_nm_per_μm": 0, "efficiency_of_an_ideal_solar_cell_0.5_μm_thick_by_direct_absorption_percent": 0.0}, "ground_state": {"method": "r²SCAN", "program": "dft", "energy_above_hull_meV_per_atom": 141, "magnetic_order": "ferromagnetic", "kind_of_order_is_decided_in_this_method": false}, "notes_on_the_results": {"notes": ["The shift to HSE06's gap, of 2.30 eV, is probably set by d or f levels. It would then be false for the other transitions, and this spectrum far from the real one.", "Every transition is moved up by 2.30 eV, which makes the least direct gap 3.68 eV, as in HSE06. The band gap in HSE06 is 3.65 eV, and without phonons nothing is absorbed between the two.", "The transition across r²SCAN's least direct gap, at the zone-boundary point k = (0, 0, 1), is forbidden or nearly so: its Kane energy 2|p|²/m is under 0.01 eV. No transition at that point up to 3.0 eV higher has a mean Kane energy of 1 eV.", "Direct absorption that is under 1 per μm, but can still matter in a thick piece, begins at the least direct gap of 3.68 eV.", "Some polarisation reaches 1 per μm at 5.88 eV, and at 6.48 eV all of them do, a spread of 0.61 eV. By axis, it is first reached at 5.88 eV across c and 6.48 eV along c.", "Up to 11 eV, the mean ε₂, smoothed by 0.1 eV, has peaks of 0.67 at 6.1 eV, 5.7 at 8.0 eV, 3.5 at 8.6 eV and 4.9 at 10.4 eV.", "The shift exceeds the gap that it corrects, so the strength of the absorption near the edge is uncertain. Where that absorption is strong, the index is uncertain too, even at long wavelengths. In a magnet one shift for all transitions is crude, and those within an ion's own shell, which colour many such crystals, are missing.", "If this gap lies between the filled and the empty d levels of Fe, HSE06 may overstate it, since in pyrite it sets such levels over 1 eV farther apart than GW does (Zhang and Jiang, 2021, Front. Chem. 9, 747972). The onsets would then be too high, and the index too low.", "The remaining notes are on the crystal's structure and ground state.", "The crystal's relaxation began in space group Fm-3m with 16 atoms in the primitive cell, and didn't keep that symmetry.", "The magnetic order is undecided, since the lowest states are too close to rank with confidence.", "Without a U, the gap in r²SCAN of a compound with moments on an open d shell can be several times too narrow."], "on_the_method": {"known_error": "In our test on pyrite, in which so large a shift was set by d levels, this method put the edge of absorption over 1 eV too high."}}, "run_times": {"this_property": ["HSE06 single point with band energies (16 atoms, 3×3×3 k-mesh, bands at 6 k-points, spin-polarised): 51 s on 16 vCPUs (AMD EPYC).", "r²SCAN single point with independent-particle optics, 2 runs (16 atoms, 144 k-points, spin-polarised): 75 s (1 k-point for the optics, 27 empty bands) and 10 min (61 empty bands, k·p interpolation between the k-points) on 4 vCPUs (AMD EPYC).", "Together these used 60 vCPU-minutes."]}}